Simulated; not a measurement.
{"formula": "BiPO4", "space_group": "P2_1/c", "property": "effective masses", "method": {"name": "r²SCAN without spin–orbit coupling or phonons, as the bare bands' conductivity masses, averaged over each edge's carriers at 300 K", "program": "The DFT code and BoltzTraP2 26.3.1", "known_error": "Without spin–orbit coupling, masses in compounds of Tl, Pb, Bi, Po or At can be far off, and in our tests on two lead chalcogenides were about four times the measured ones or more."}, "notes": ["A carrier's mass is the harmonic mean over directions.", "The distance to the next band is the least at one k-point, among the states within 0.1 eV of the edge.", "Spin–orbit coupling on its heavy atoms can change the masses markedly.", "Coordinates of k are in the reciprocal axes of the conventional cell.", "The remaining notes are on the crystal's structure and ground state.", "With spin–orbit coupling a gap in r²SCAN is usually too narrow, so it needn't be nearer the real one than the gap without."], "values": {"electron_mass_mₑ": 0.78, "electron_masses_by_direction_mₑ": {"at 17° from a": 0.53, "at 17° from the normal to the ab plane": 0.98, "along b": 1.1}, "electron_density_of_states_mass_mₑ": 1.3, "effective_density_of_conduction_states_at_300_K_per_cm3": 3.7e+19, "conduction_bottom_at": "near k = (0.5, 0.33, 0)", "distance_to_the_next_conduction_band_eV": 0.0, "hole_mass_mₑ": 2.5, "hole_masses_by_direction_mₑ": {"at 6° from c": 1.4, "along b": 3.7, "at 6° from the normal to the bc plane": 4.9}, "hole_density_of_states_mass_mₑ": 2.9, "effective_density_of_valence_states_at_300_K_per_cm3": 1.3e+20, "valence_top_at": "zone-boundary point k = (0.5, 0, 0)", "distance_to_the_next_valence_band_eV": 0.11}, "structure": {"cell": {"a": 6.486, "b": 6.966, "c": 8.172, "beta": 126.43}, "sites": [["Bi", "4e", 0.1979, 0.1429, 0.2858], ["P", "4e", 0.315, 0.6623, 0.2018], ["O", "4e", 0.1418, 0.6577, 0.6233], ["O", "4e", 0.1814, 0.5067, 0.2393], ["O", "4e", 0.3542, 0.6014, 0.0376], ["O", "4e", 0.4072, 0.2042, 0.1155]], "relaxed_in": "r²SCAN", "starting_structure": "a calculated one from the Materials Project"}, "ground_state": {"method": "r²SCAN", "program": "dft", "energy_above_hull_meV_per_atom": 0, "magnetic_order": "none"}, "notes_on_the_results": {"notes": ["The remaining notes are on the crystal's structure and ground state.", "Without spin–orbit coupling, a wide gap in r²SCAN of an oxide of Bi is typically within about 10% of the measured edge of absorption."]}, "run_times": {"this_property": ["r²SCAN single point with band energies, 6 runs (24 atoms, 36 k-points): from 13 s (bands at 62 k-points) to 24 s (bands at 155 k-points) on 16 vCPUs (AMD EPYC), summing to 1.9 min.", "r²SCAN single point with band energies (24 atoms, 36 k-points, bands at 1 k-point): 13 s on 4 vCPUs (AMD EPYC).", "BoltzTraP2, band interpolation and Boltzmann transport (24 atoms, 8 bands, 730 irreducible k-points): 41 s on 4 vCPUs (AMD EPYC).", "Together these used 33 vCPU-minutes."]}}